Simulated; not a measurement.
{"formula": "Mg2CdS3", "space_group": "Fdd2", "property": "point defect", "of": {"defect": "interstitial H"}, "method": {"name": "HSE06 supercell at one k-point, with the atoms held where r²SCAN left them after a search in PBEsol, and corrected for its size", "program": "VASP 6.6.1, with our DFT code for the band gap and the permittivities, and pydefect 0.10.1 for the correction", "known_error": "Hydrogen's levels were 0.09 eV from measured ones on average in eight semiconductors, though in wide gaps it came out deep where a shallow state is also seen."}, "notes": ["Charges from +1 to −1 were calculated, in a supercell of 72 atoms whose images lie 11.5 Å apart. There, at one mean-value k-point, away from Γ, VASP relaxed eleven defect structures with PBEsol, and then, with r²SCAN, the best at each charge that the defect held. A relaxation stops, often at its first step in the second functional, once it is predicted to gain under 4 meV more in the first or 8 meV in the second, and that gain is counted. One that runs out of steps may have up to 50 meV left. The size correction (after Kumagai and Oba) uses a static permittivity of 7.0 to 7.1 by axis.", "Only its likeliest places were calculated, so a lower one may have been missed. Only the nearest neighbours are listed, so longer bonds may be left out.", "The remaining notes are on the crystal's structure and ground state.", "The gap in r²SCAN is typically 20 to 30% too narrow, by our tests."], "caution": "Some of these results are doubtful; see the notes after them.", "values": {"host_band_gap_eV": 3.57, "stable_charges": [1, -1], "transition_levels": [{"charges": "+1/-1", "above_valence_band_eV": 2.45, "below_conduction_band_eV": 1.13}]}, "structure": {"cell": {"a": 8.102, "b": 24.308, "c": 11.464}, "sites": [["Mg", "8a", 0, 0, 0], ["Mg", "8a", 0, 0, 0.4994], ["Mg", "16b", 0.0008, 0.166, 0.4989], ["Cd", "16b", 0.0007, 0.3319, 0.4992], ["S", "16b", 0.0003, 0.2464, 0.3703], ["S", "16b", 0.0077, 0.0814, 0.8751], ["S", "16b", 0.0073, 0.4171, 0.8775]], "relaxed_in": "r²SCAN", "starting_structure": "a calculated one from the Alexandria database"}, "ground_state": {"method": "r²SCAN", "program": "our DFT code", "energy_above_hull_meV_per_atom": 21, "magnetic_order": "none"}, "notes_on_the_results": {"notes": ["VASP then ran HSE06 on four of the defect's structures and on the perfect cell, with the atoms held. Those are the states that were stable in r²SCAN or might become so, and the hybrid hasn't tested any other charge. The valence-band top is the perfect cell's highest level, moved by r²SCAN's step from its k-point to the true top, and the gap of 3.6 eV is HSE06's by our DFT code.", "As the Fermi level rises through the gap, the defect's charge goes from +1 to −1. (+1/−1) lies 2.45 eV above the valence-band top and 1.13 eV below the conduction-band bottom. It takes more than one electron at once (negative U), and there the charge 0 lies 0.80 eV higher.", "Counting from the valence-band top, the study from r²SCAN's energies, in the same gap, has (+1/−1) at 2.38 eV.", "At a charge of +1, it has 1 S at 1.34 Å. At a charge of −1, it has 3 Mg at 2.11 Å and 1 Cd at 2.28 Å.", "HSE06 often makes so wide a gap too narrow, by a few tenths of an eV or, in the widest, by over 2 eV, so levels may lie further from one edge or both than is given, and one just inside the true gap may be missed."]}, "run_times": {"this_property": ["Our DFT code, r²SCAN single point (24 atoms, 25 k-points): 18 s on 4 vCPUs (Intel Xeon 6975P-C).", "Our DFT code, HSE06 single point (24 atoms, 15 k-points): 1.9 min on 16 vCPUs (Intel Xeon).", "Our DFT code, r²SCAN single point with band energies (24 atoms, 32 k-points, bands at 4 k-points): 29 s on 4 vCPUs (Intel Xeon 6975P-C).", "Our DFT code, r²SCAN DFPT Γ-point phonons, permittivity and Born charges with their ground state (24 atoms, 25 k-points, further k-points of its own for the field's response): 98 s on 16 vCPUs (AMD EPYC).", "pydefect, finite-size charge corrections, 20 runs: 2 to 3 s each on 4 vCPUs (AMD EPYC), summing to 51 s.", "Its runs, timed or not, include those on the perfect crystal, and the semilocal search for the defect's structures."]}}